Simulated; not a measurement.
{"series": "Binding of HO₂⁻, to give Cu(II) with n × peroxide, at a net charge of +2 − n", "what_changes": "the number of ligands, n", "about": "These values are gathered from the members' own records, and the series may have further members that aren't given here. A pair of members is compared in the methods that have both. The methods disagree on it if two put it in opposite orders, each by more than any stated margin, and it's otherwise too close to tell if one is within that margin. Signs are counted likewise. A percentage is null where the mean size is within the margin. Agreement between methods doesn't show that they're right.", "quantities": [{"quantity": "log₁₀ K of binding, with 12 outer waters", "methods_and_checks": ["Single points in def2-TZVPD and SMD water, with any CCSD(T) in a local approximation (DLPNO) and near its basis limit, on B3LYP-D4's structures and vibrations of the lowest forms that a learned potential proposed, at 25 °C. Any CCSD(T) has ωB97M-V's outer waters. All methods share their arrangements, which scatter by about 6 kJ/mol a solute, so small differences between members may be chance. Against 553 binding constants that were measured, or follow from measured constants, ωB97M-V's values with 12 outer waters were 2.5 powers of ten off on average (50% of their mean size), with a mean error of +1.8. The other methods' average misses were: PBE0-D3(BJ) 3.3, r²SCAN-D4 2.9, CCSD(T) 2.5 (on 131). Between like-charged cases that differ only in the ion or the ligand, the 2741 changes were off by 67% of their measured mean size, and 92% of the 1754 of a power of ten or more had the right sign. Within one oxidation state, the 2708 changes were off by 67% of their measured mean size, and 92% of the 1736 of a power of ten or more had the right sign. The check of ωB97M-V, whose marks were 2 powers of ten, 50% and 85%, was missed."], "members": [{"member": "n = 1", "note": "[Cu(H₂O)₆]²⁺ + HO₂⁻ ⇌ [Cu(HO₂)(H₂O)₄]⁺ + 2 H₂O.", "ωB97M-V": 7.2, "PBE0-D3(BJ)": 9.1, "r²SCAN-D4": 9.4}, {"member": "n = 2", "note": "[Cu(HO₂)(H₂O)₄]⁺ + HO₂⁻ ⇌ [Cu(HO₂)₂(H₂O)₃] + H₂O.", "ωB97M-V": 4.5, "PBE0-D3(BJ)": 3.6, "r²SCAN-D4": 4.3}, {"member": "n = 3", "note": "[Cu(HO₂)₂(H₂O)₃] + HO₂⁻ ⇌ [Cu(HO₂)₃(H₂O)₂]⁻ + H₂O.", "ωB97M-V": 1.1, "PBE0-D3(BJ)": 1.2, "r²SCAN-D4": 0.5}], "agreement": {"margin": 0.5, "all methods": {"on_each_member's_sign": {"agree": 2, "disagree": 0, "too_close_to_tell": 1}, "on_each_pair's_order": {"agree": 3, "disagree": 0}}, "PBE0-D3(BJ) against ωB97M-V": {"on_each_member's_sign": {"agree": 3, "disagree": 0}, "on_each_pair's_order": {"agree": 3, "disagree": 0}, "mean_difference": 0.367, "mean_absolute_difference_as_percent_of_the_mean_size": 22.7, "mean_absolute_difference_in_changes_between_members_as_percent_of_their_mean_size": 45.9}, "r²SCAN-D4 against ωB97M-V": {"on_each_member's_sign": {"agree": 2, "disagree": 0, "too_close_to_tell": 1}, "on_each_pair's_order": {"agree": 3, "disagree": 0}, "mean_difference": 0.467, "mean_absolute_difference_as_percent_of_the_mean_size": 23.4, "mean_absolute_difference_in_changes_between_members_as_percent_of_their_mean_size": 45.9}}}, {"quantity": "log₁₀ K of binding, with no outer waters", "methods_and_checks": ["Single points in def2-TZVPD and SMD water, with any CCSD(T) in a local approximation (DLPNO) and near its basis limit, on B3LYP-D4's structures and vibrations of the lowest forms that a learned potential proposed, at 25 °C. Each species' form was chosen by ωB97M-V, allowing for outer waters, and so needn't be its lowest without them, or in another method. Against 553 binding constants that were measured, or follow from measured constants, ωB97M-V's values with no outer waters were 9.3 powers of ten off on average (185% of their mean size), with a mean error of +9.3. The other methods' average misses were: PBE0-D3(BJ) 10.0, r²SCAN-D4 10.1, LC-ωPBE-D3(BJ) 10.4, CCSD(T) 9.1 (on 188). Between like-charged cases that differ only in the ion or the ligand, the 2741 changes were off by 121% of their measured mean size, and 93% of the 1754 of a power of ten or more had the right sign. Within one oxidation state, the 2708 changes were off by 120% of their measured mean size, and 93% of the 1736 of a power of ten or more had the right sign. The check of ωB97M-V, whose marks were 2 powers of ten, 50% and 85%, was missed."], "members": [{"member": "n = 1", "note": "[Cu(H₂O)₆]²⁺ + HO₂⁻ ⇌ [Cu(HO₂)(H₂O)₄]⁺ + 2 H₂O.", "ωB97M-V": 16.0, "PBE0-D3(BJ)": 17.6, "r²SCAN-D4": 20.6, "LC-ωPBE-D3(BJ)": 18.0}, {"member": "n = 2", "note": "[Cu(HO₂)(H₂O)₄]⁺ + HO₂⁻ ⇌ [Cu(HO₂)₂(H₂O)₃] + H₂O.", "ωB97M-V": 11.5, "PBE0-D3(BJ)": 12.2, "r²SCAN-D4": 13.7, "LC-ωPBE-D3(BJ)": 11.7}, {"member": "n = 3", "note": "[Cu(HO₂)₂(H₂O)₃] + HO₂⁻ ⇌ [Cu(HO₂)₃(H₂O)]⁻ + 2 H₂O.", "ωB97M-V": 9.7, "PBE0-D3(BJ)": 10.5, "r²SCAN-D4": 11.2, "LC-ωPBE-D3(BJ)": 10.7}], "agreement": {"margin": 0.5, "all methods": {"on_each_member's_sign": {"agree": 3, "disagree": 0}, "on_each_pair's_order": {"agree": 3, "disagree": 0}}, "PBE0-D3(BJ) against ωB97M-V": {"on_each_member's_sign": {"agree": 3, "disagree": 0}, "on_each_pair's_order": {"agree": 3, "disagree": 0}, "mean_difference": 1.03, "mean_absolute_difference_as_percent_of_the_mean_size": 8.3, "mean_absolute_difference_in_changes_between_members_as_percent_of_their_mean_size": 14.3}, "r²SCAN-D4 against ωB97M-V": {"on_each_member's_sign": {"agree": 3, "disagree": 0}, "on_each_pair's_order": {"agree": 3, "disagree": 0}, "mean_difference": 2.77, "mean_absolute_difference_as_percent_of_the_mean_size": 22.3, "mean_absolute_difference_in_changes_between_members_as_percent_of_their_mean_size": 49.2}, "LC-ωPBE-D3(BJ) against ωB97M-V": {"on_each_member's_sign": {"agree": 3, "disagree": 0}, "on_each_pair's_order": {"agree": 3, "disagree": 0}, "mean_difference": 1.07, "mean_absolute_difference_as_percent_of_the_mean_size": 8.6, "mean_absolute_difference_in_changes_between_members_as_percent_of_their_mean_size": 28.6}}}, {"quantity": "the product's shortest bond from the centre to that ligand, in Å", "methods_and_checks": ["B3LYP-D4 in C-PCM water, with no outer waters. Each species' form was chosen by ωB97M-V, allowing for outer waters, and so needn't be its lowest without them, or in another method."], "members": [{"member": "n = 1", "note": "In [Cu(HO₂)(H₂O)₄]⁺.", "B3LYP-D4": 1.911}, {"member": "n = 2", "note": "In [Cu(HO₂)₂(H₂O)₃].", "B3LYP-D4": 1.948}, {"member": "n = 3", "note": "In [Cu(HO₂)₃(H₂O)]⁻.", "B3LYP-D4": 1.945}]}]}